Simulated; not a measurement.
{"formula": "CaRh2P2", "space_group": "P3_221", "property": "spin–orbit splittings at the band edges", "method": {"name": "r²SCAN with spin–orbit coupling", "program": "dft", "known_error": "In our tests on 11 semiconductors with no atom heavier than tellurium, r²SCAN's split-off energies were typically 5% under the measured ones (in Carrier and Wei, arXiv:cond-mat/0403409), while its gaps are usually too narrow, and its spin splittings have had only one test against measurement (Sakano et al., arXiv:1205.3005)."}, "notes": ["The bands, and so the gap, were made self-consistent with spin–orbit coupling, with no atom moved.", "Coordinates of k are in the reciprocal axes of the conventional cell."], "caution": "Some of these results are doubtful; see the notes after them.", "structure": {"cell": {"a": 6.617, "c": 6.97}, "sites": [["Ca", "3a", 0.3965, 0, "2/3"], ["Rh", "3a", 0.8671, 0, "2/3"], ["Rh", "3b", 0.4781, 0, "1/6"], ["P", "6c", 0.1114, 0.7732, 0.0423]], "relaxed_in": "r²SCAN", "starting_structure": "a calculated one from the Open Quantum Materials Database"}, "values": {"r²SCAN_gap_without_the_coupling_eV": 0.17, "r²SCAN_gap_with_the_coupling_eV": 0.16, "valence_top_at": "near k = (0.33, 0, 0.02)", "conduction_bottom_at": "near k = (0.02, 0, 0)", "valence_spin_splitting_meV": 13, "conduction_spin_splitting_meV": 13, "conduction_spin_splitting_coefficient_α_eV_Å": 0.29}, "ground_state": {"method": "r²SCAN", "program": "dft", "energy_above_hull_meV_per_atom": 0, "magnetic_order": "none"}, "notes_on_the_results": {"notes": ["r²SCAN's gap with the coupling, 0.16 eV, is well under HSE06's with spin–orbit coupling, 0.41, which can make the spin splittings many times too large.", "Without the coupling, neither edge is a threefold level that lies clear of the other bands, so no split-off energy is given.", "Spins at the valence edge: the band's two branches lie 13 meV apart. The edge lies 0.184 Å⁻¹ from M, where time reversal makes them meet, and 85 meV higher than the band there. That is more than the splitting, so the edge has been moved by something else, and no linear coefficient describes it. Close to M the band's branches part by 2αk, with α of 0.26 eV Å roughly along [2 1 −1], 0.06 along [0 1 0], and next to nothing at right angles to both, which doesn't count as the edge's.", "Spins at the conduction edge: the band's two branches lie 13 meV apart. The edge lies 0.023 Å⁻¹ from Γ, where time reversal makes them meet, and 1.1 meV lower than the band there. Near Γ they part by 2αk, with a linear coefficient α of 0.29 eV Å across [0 0 1] and 0.16 along it. The spins point towards the point or away from it, in a radial pattern. Their component along any one axis makes up at most 43% of their squared length, with each direction of k weighted by its splitting squared. Rashba's pattern makes up 0% of the spins' squared length, with the same weights.", "The remaining notes are on the crystal's structure and ground state.", "Learned potentials relaxed some other structures of this formula and put them higher, and DFT didn't calculate them, so one may still be lower.", "In r²SCAN, a gap as narrow as this crystal's is often half the real one, or less."]}, "run_times": {"this_property": ["r²SCAN+SOC single point with band energies (15 atoms, 4×4×4 k-mesh, with a search for the band edges over many further k-points): 34 s on 16 vCPUs (AMD EPYC)."]}}